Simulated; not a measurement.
{"formula": "BaMgSi", "space_group": "Pnma", "property": "phonon spectrum", "method": {"name": "harmonic phonons by finite displacements in r²SCAN", "program": "The DFT code for the forces and phonopy 4.13 for the interpolation, with our own scripts for the force constants and sums", "known_error": "In our tests of r²SCAN on insulators without moments, the highest optical frequency at Γ, without any longitudinal shift, was typically 1.3% from the measured one (91 crystals) and the entropy at 298 K 1.2% (62), with nine in ten within about 6 and 4%, but one soft polar mode was 30% too low."}, "notes": ["The force constants are from frozen waves at 8 distinct wavevectors, on a superlattice that is at least 9 Å across.", "On a superlattice under 10 Å across the displacements may be off by 5% or more, since it has few of the long waves on which they rest.", "The sums over the modes are given whether or not the crystal survives to each temperature, and leave out anharmonicity and thermal expansion.", "An instability between the calculated wavevectors could be missed, as could a weak one to a uniform strain.", "The Debye temperature is that of a Debye spectrum with the same mean frequency, and can lie far from the usual one, which rests on the sound waves.", "The dispersion's lines are in the reciprocal axes of the conventional cell, and run from Γ up to the wave that doubles the primitive cell. A point with * is interpolated, which is least sure for the lowest branches, and can make a real mode imaginary. On a superlattice under 10 Å across, a low mode with * can be off by half or more, as one was in our test of HfVGe. Without the LO–TO splitting, its longitudinal modes may be too low at ζ = 0, and any interpolated point is less sure.", "Wavevectors q are in the reciprocal axes of the conventional cell."], "caution": "Some of these results are doubtful; see the notes after them.", "values": {"has_imaginary_modes": false, "highest_frequency_cm-1": 275, "optical_frequencies_at_gamma_cm-1": [60, 64, 69, 71, 75, 76, 82, 85, 89, 132, 134, 143, 159, 160, 160, 161, 172, 178, 178, 192, 206, 220, 225, 227, 229, 230, 233, 234, 241, 248, 248, 257, 265], "frequencies_at_zone_boundary_cm-1": {"q = (1/2, 0, 0)": [42, 42, 53, 53, 69, 69, 73, 73, 79, 79, 88, 88, 135, 135, 148, 148, 153, 153, 172, 172, 184, 184, 187, 187, 226, 226, 228, 228, 233, 233, 245, 245, 248, 248, 274, 274], "q = (0, 0, 1/2)": [43, 43, 54, 54, 55, 55, 68, 68, 76, 76, 86, 86, 147, 147, 153, 153, 161, 161, 169, 169, 177, 177, 198, 198, 222, 222, 230, 230, 239, 239, 242, 242, 243, 243, 270, 270], "q = (1/2, 0, 1/2)": [51, 51, 54, 54, 66, 66, 68, 68, 82, 82, 85, 85, 140, 140, 152, 152, 156, 156, 169, 169, 175, 175, 194, 194, 223, 223, 223, 223, 239, 239, 242, 242, 243, 243, 273, 273], "q = (0, 1/2, 1/2)": [52, 52, 66, 66, 68, 68, 76, 76, 82, 82, 101, 101, 160, 160, 163, 163, 175, 175, 181, 181, 191, 191, 205, 205, 213, 213, 222, 222, 230, 230, 238, 238, 242, 242, 252, 252], "q = (1/2, 1/2, 1/2)": [59, 59, 59, 59, 72, 72, 72, 72, 89, 89, 89, 89, 162, 162, 162, 162, 174, 174, 174, 174, 200, 200, 200, 200, 215, 215, 215, 215, 239, 239, 239, 239, 246, 246, 246, 246], "q = (1/2, 1/2, 0)": [62, 62, 62, 62, 73, 73, 73, 73, 87, 87, 87, 87, 164, 164, 164, 164, 178, 178, 178, 178, 201, 201, 201, 201, 208, 208, 208, 208, 232, 232, 232, 232, 253, 253, 253, 253], "q = (0, 1/2, 0)": [62, 62, 64, 64, 68, 68, 82, 82, 83, 83, 90, 90, 157, 157, 170, 170, 174, 174, 176, 176, 200, 200, 206, 206, 209, 209, 214, 214, 229, 229, 234, 234, 240, 240, 259, 259]}, "dispersion_cm-1": {"(ζ, 0, 0)": {"ζ = 0": [0, 0, 0, 60, 64, 69, 71, 75, 76, 82, 85, 89, 132, 134, 143, 159, 160, 160, 161, 172, 178, 178, 192, 206, 220, 225, 227, 229, 230, 233, 234, 241, 248, 248, 257, 265], "ζ = 1/4*": [24, 30, 48, 55, 65, 67, 71, 72, 77, 80, 81, 94, 134, 137, 144, 154, 154, 163, 167, 171, 176, 181, 190, 198, 222, 226, 228, 229, 233, 233, 237, 242, 248, 248, 267, 271], "ζ = 1/2": [42, 42, 53, 53, 69, 69, 73, 73, 79, 79, 88, 88, 135, 135, 148, 148, 153, 153, 172, 172, 184, 184, 187, 187, 226, 226, 228, 228, 233, 233, 245, 245, 248, 248, 274, 274]}, "(0, ζ, 0)": {"ζ = 0": [0, 0, 0, 60, 64, 69, 71, 75, 76, 82, 85, 89, 132, 134, 143, 159, 160, 160, 161, 172, 178, 178, 192, 206, 220, 225, 227, 229, 230, 233, 234, 241, 248, 248, 257, 265], "ζ = 1/4*": [48, 48, 63, 64, 70, 72, 73, 75, 77, 79, 82, 90, 139, 145, 158, 163, 165, 169, 176, 176, 188, 191, 203, 203, 213, 217, 220, 223, 225, 235, 236, 236, 244, 252, 252, 257], "ζ = 1/2": [62, 62, 64, 64, 68, 68, 82, 82, 83, 83, 90, 90, 157, 157, 170, 170, 174, 174, 176, 176, 200, 200, 206, 206, 209, 209, 214, 214, 229, 229, 234, 234, 240, 240, 259, 259]}, "(0, 0, ζ)": {"ζ = 0": [0, 0, 0, 60, 64, 69, 71, 75, 76, 82, 85, 89, 132, 134, 143, 159, 160, 160, 161, 172, 178, 178, 192, 206, 220, 225, 227, 229, 230, 233, 234, 241, 248, 248, 257, 265], "ζ = 1/4*": [23, 30, 30, 60, 63, 66, 68, 73, 74, 80, 83, 89, 138, 145, 146, 158, 161, 162, 163, 167, 175, 186, 189, 202, 218, 224, 229, 232, 234, 237, 239, 241, 245, 247, 260, 271], "ζ = 1/2": [43, 43, 54, 54, 55, 55, 68, 68, 76, 76, 86, 86, 147, 147, 153, 153, 161, 161, 169, 169, 177, 177, 198, 198, 222, 222, 230, 230, 239, 239, 242, 242, 243, 243, 270, 270]}}, "density_of_states": {"bin_width_cm-1": 20, "percent_of_modes": [0, 1, 6, 17, 9, 0, 1, 8, 12, 9, 9, 15, 10, 2]}, "mean_frequency_cm-1": 160, "mean_frequency_by_element_cm-1": {"Ba": 80, "Mg": 198, "Si": 201}, "debye_temperature_of_the_mean_frequency_K": 306, "widest_gap_cm-1": 31, "branch_groups": [{"branches": 12, "range_cm-1": [0, 101], "kinetic_energy_percent": {"Ba": 91}}, {"branches": 24, "range_cm-1": [132, 275], "kinetic_energy_percent": {"Si": 48, "Mg": 47}}], "zero_point_energy_meV_per_atom": 29.7, "vibrational_free_energy_meV_per_atom": {"50 K": 29, "100 K": 24, "200 K": 4, "298 K": -28, "600 K": -168, "1000 K": -414}, "vibrational_entropy_J_per_K_mol_atoms": {"50 K": 4.6, "100 K": 12.8, "200 K": 26.3, "298 K": 35.5, "600 K": 52.4, "1000 K": 65.0}, "isochoric_heat_capacity_J_per_K_mol_atoms": {"50 K": 7.9, "100 K": 16.2, "200 K": 22.0, "298 K": 23.5, "600 K": 24.6, "1000 K": 24.8}, "isochoric_specific_heat_at_298_K_J_per_g_K": 0.372, "mean_on_site_force_constant_N_per_m": {"Ba": 62, "Mg": 59, "Si": 70}, "rms_displacement_along_one_axis_at_298_K_Å": {"Ba": 0.115, "Mg": 0.119, "Si": 0.105}, "rms_displacement_along_one_axis_at_0_K_Å": {"Ba": 0.042, "Mg": 0.063, "Si": 0.057}, "rms_displacement_by_axis_at_298_K_Å": {"Ba": {"a": 0.107, "b": 0.108, "c": 0.128}, "Mg": {"a": 0.113, "b": 0.113, "c": 0.129}, "Si": {"a": 0.099, "b": 0.097, "c": 0.119}}}, "structure": {"cell": {"a": 8.227, "b": 4.787, "c": 8.505}, "sites": [["Ba", "4c", 0.0125, 0.25, 0.18], ["Mg", "4c", 0.1411, 0.25, 0.5672], ["Si", "4c", 0.2989, 0.25, 0.8928]], "relaxed_in": "r²SCAN", "starting_structure": "a calculated one from the Open Quantum Materials Database"}, "ground_state": {"method": "r²SCAN", "program": "dft", "energy_above_hull_meV_per_atom": 53, "magnetic_order": "none"}, "notes_on_the_results": {"notes": ["With so small a gap the electrons are smeared by 0.15 eV, as a metal's are, which can put some of them across it.", "The band gap in r²SCAN is too small for Born charges, so the LO–TO splitting is left out near Γ, and the top of each band of modes may be too low. So may the highest frequency, and any gap between the bands may be too wide or not be real.", "The zone's boundary is listed only where a wave doubles the cell. The softest mode there has 80% of its kinetic energy on Ba and 11% on Mg, and moves the atoms mostly along c. Ba moves furthest.", "The remaining notes are on the crystal's structure and ground state.", "The crystal lies 53 meV per atom above another structure of this formula, a measured one (COD 9008329) in space group P4/nmm.", "In r²SCAN, a gap as narrow as this crystal's is often half the real one, or less."]}, "run_times": {"this_property": ["r²SCAN single point (12 atoms, 192 k-points): 22 s on 4 vCPUs (AMD EPYC).", "r²SCAN single point, 50 runs: from 17 s (12 atoms, 192 k-points) to 59 s (24 atoms, 96 k-points) on 16 vCPUs (AMD EPYC), summing to 31 min.", "phonopy, phonon spectrum and thermal properties from given force constants (12 atoms): 2 s on 4 vCPUs (AMD EPYC).", "phonopy, phonon density of states from given force constants (12 atoms): 1 s on 4 vCPUs (AMD EPYC).", "phonopy, phonon dispersion from given force constants (12 atoms): 1 s on 4 vCPUs (AMD EPYC).", "Together these used 8.3 vCPU-hours."]}}